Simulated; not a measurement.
{"material": "phosphorene on BiI₃", "family": "stacked monolayers of unlike semiconductors", "design": {"first": "BiI3", "second": "phosphorene"}, "what": "The band offsets of one monolayer on another. The barrier for an electron is the second sheet's conduction edge less the first's, and for a hole the first's valence edge less the second's. Where a sheet's two faces are of different elements, the one named last faces the other sheet. A polar sheet's free structure may be given either way up. No sheet's stability was tested. Structures are Cartesian, in Å.", "method": "Each free sheet is relaxed in r²SCAN+rVV10 within its structure type, after a rough relaxation in PBEsol. Its band edges against the vacuum are HSE06's, with r²SCAN's shift by spin–orbit coupling. A slightly strained common cell, relaxed in r²SCAN+rVV10, adds the dipole that joining makes. It stands for a twisted or incommensurate stack, on which the spacing and binding depend. The sheets' mixing of states and screening of each other are left out, as are excitons, and an alloy is one ordered cell. All is in VASP, without spin polarisation.", "check_against_measurements": {"summary": "No barrier for electrons was scored against a measurement in this family. Five between dichalcogenides of Mo, W or Pt were missed by 0.07 eV on average (Baranowski 2017, Li 2021, Catanzaro 2023, Zhao 2024, Zhang 2025). The one that was found for another sheet, from MoS₂ into BN, is converted from two measurements for holes that disagree (Xing 2020, Huberich 2026), and the calculation is 1.3 eV under their mean. The barrier for holes failed its check, mostly through doubtful measurements that it missed by up to 2.8 eV, as from WSe₂ into SnS₂ (Zribi 2019). It was 0.4 to 0.5 eV too small into BN from three dichalcogenides (Ulstrup 2019, Sushko 2020, Magorrian 2022), and 0.4 too large from MoSe₂ into PbI₂ (Xiao 2020). From WS₂ into GaS it is 0.97 eV, against 0.58 for stoichiometric GaS and 0.92 for a sulphur-poor film (Lu 2021). The least change below is a guess from those misses. No binding energy was checked.", "properties": {"barrier for electrons": {"bar": "unchecked", "least_change_taken_as_resolved": "0.6 eV"}}, "failed": {"barrier for holes": "an error in a change of 1.12 eV, against a bar of 0.35 and 1.07 for predicting no change, mostly through three doubtful measurements among nine"}}, "first": {"name": "BiI3", "formula": "BiI3", "structure_type": "a honeycomb of octahedra, like BiI₃", "edges_against_the_facing_vacuum_eV": {"r2SCAN": {"valence": -6.757, "conduction": -3.831}, "HSE06": {"valence": -7.041, "conduction": -3.775}, "HSE06_with_spin_orbit_shift": {"valence": -6.792, "conduction": -4.628}}, "edges_in_this_cell's_zone": ["0.28 Å⁻¹ from Γ", "Γ"], "gap_eV": 2.164, "least_direct_gap_eV": 2.33, "vacuum_rise_from_far_to_facing_side_eV": -0.0, "before_relaxing": {"symbols": ["I", "I", "I", "Bi", "I", "I", "Bi", "I"], "cell": [[7.455266, 0.0, 0.0], [-3.727633, 6.45645, 0.0], [0.0, 0.0, 17.396724]], "positions": [[1.242544, 2.15215, 7.0], [2.485089, 0.0, 10.396724], [4.970178, -0.0, 7.0], [0.0, 4.3043, 8.698362], [2.485089, 4.3043, 10.396724], [-2.485089, 4.3043, 7.0], [3.727633, 2.15215, 8.698362], [-1.242544, 2.15215, 10.396724]]}, "relaxed": {"symbols": ["I", "I", "I", "Bi", "I", "I", "Bi", "I"], "cell": [[7.569155, 0.0, 0.0], [-3.784578, 6.555081, 0.0], [0.0, 0.0, 17.616638]], "positions": [[1.27976, 2.216609, 7.0], [2.559519, 0.0, 10.616638], [5.009636, 0.0, 7.0], [0.0, 4.370054, 8.808319], [2.504818, 4.338472, 10.616638], [-2.504818, 4.338472, 7.0], [3.784578, 2.185027, 8.808319], [-1.27976, 2.216609, 10.616638]]}}, "second": {"name": "phosphorene", "formula": "P", "structure_type": "puckered, like black phosphorus", "edges_against_the_facing_vacuum_eV": {"r2SCAN": {"valence": -5.189, "conduction": -4.121}, "HSE06": {"valence": -5.442, "conduction": -3.887}, "HSE06_with_spin_orbit_shift": {"valence": -5.441, "conduction": -3.887}}, "edges_in_this_cell's_zone": ["0.09 Å⁻¹ from Γ", "Γ"], "gap_eV": 1.554, "least_direct_gap_eV": 1.555, "vacuum_rise_from_far_to_facing_side_eV": 0.0, "before_relaxing": {"symbols": ["P", "P", "P", "P"], "cell": [[3.2956, 0.0, 0.0], [0.0, 4.5368, 0.0], [0.0, 0.0, 16.0972]], "positions": [[0.0, 0.362944, 9.0972], [1.6478, 1.905456, 9.0972], [1.6478, 2.631344, 7.0], [0.0, -0.362944, 7.0]]}, "relaxed": {"symbols": ["P", "P", "P", "P"], "cell": [[3.280529, 0.0, 0.0], [0.0, 4.582374, 0.0], [0.0, 0.0, 16.082284]], "positions": [[0.0, 0.414175, 9.082284], [1.640265, 1.877012, 9.082284], [1.640265, 2.705361, 7.0], [0.0, 4.168199, 7.0]]}}, "alignment": "type II, with electrons in BiI₃ and holes in phosphorene, 0.76 eV apart", "barriers_from_first_into_second_eV": {"electron": 0.793, "hole": -1.403}, "stack": {"principal_strains": [[0.0094, -0.0043], [0.0043, -0.0091]], "spacing_A": 3.637, "rigid_binding_meV_per_A2": 12.84, "rise_of_second_sheet_by_the_dipole_eV": 0.052, "before_relaxing": {"symbols": ["I", "I", "I", "Bi", "I", "I", "Bi", "I", "I", "I", "I", "Bi", "I", "I", "Bi", "I", "I", "I", "I", "Bi", "I", "I", "Bi", "I", "I", "I", "I", "Bi", "I", "I", "Bi", "I", "I", "I", "I", "Bi", "I", "I", "Bi", "I", "I", "I", "I", "Bi", "I", "I", "Bi", "I", "P", "P", "P", "P", "P", "P", "P", "P", "P", "P", "P", "P", "P", "P", "P", "P", "P", "P", "P", "P", "P", "P", "P", "P", "P", "P", "P", "P", "P", "P", "P", "P", "P", "P", "P", "P", "P", "P", "P", "P", "P", "P", "P", "P", "P", "P", "P", "P", "P", "P", "P", "P", "P", "P", "P", "P", "P", "P", "P", "P", "P", "P", "P", "P", "P", "P", "P", "P", "P", "P", "P", "P", "P", "P", "P", "P", "P", "P", "P", "P"], "cell": [[15.185508, 0.0, 0.0], [4.064406, 19.703191, 0.0], [0.0, 0.0, 23.244922]], "positions": [[12.796694, 13.135461, 7.0], [14.110656, 15.356347, 10.616638], [12.910698, 17.482305, 7.0], [11.538036, 10.946218, 8.808319], [10.338939, 13.135461, 10.616638], [12.792435, 8.788617, 7.0], [11.597597, 15.324705, 8.808319], [14.050233, 10.914574, 10.616638], [8.910974, 6.567731, 7.0], [10.224936, 8.788617, 10.616638], [9.024978, 10.914575, 7.0], [7.652316, 4.378487, 8.808319], [6.453219, 6.567731, 10.616638], [8.906715, 2.220887, 7.0], [7.711877, 8.756975, 8.808319], [10.164513, 4.346844, 10.616638], [5.025254, 0.0, 7.0], [6.339216, 2.220886, 10.616638], [5.139258, 4.346844, 7.0], [7.831002, 17.513948, 8.808319], [2.567499, 0.0, 10.616638], [9.085401, 15.356348, 7.0], [3.826158, 2.189244, 8.808319], [10.343199, 17.482305, 10.616638], [5.20394, 13.135461, 7.0], [6.517902, 15.356347, 10.616638], [5.317944, 17.482305, 7.0], [3.945282, 10.946218, 8.808319], [2.746185, 13.135461, 10.616638], [5.199681, 8.788617, 7.0], [4.004844, 15.324705, 8.808319], [6.457479, 10.914574, 10.616638], [16.503728, 6.567731, 7.0], [2.632182, 8.788617, 10.616638], [16.617732, 10.914575, 7.0], [15.245069, 4.378487, 8.808319], [14.045973, 6.567731, 10.616638], [1.313961, 2.220887, 7.0], [15.304631, 8.756975, 8.808319], [2.571759, 4.346844, 10.616638], [12.618008, 0.0, 7.0], [13.93197, 2.220886, 10.616638], [12.732012, 4.346844, 7.0], [15.423755, 17.513948, 8.808319], [10.160253, 0.0, 10.616638], [16.678155, 15.356348, 7.0], [11.418911, 2.189244, 8.808319], [17.935952, 17.482305, 10.616638], [14.416789, 18.709946, 14.162638], [15.056879, 16.603219, 14.162638], [15.806926, 16.247047, 16.244922], [17.815953, 17.095799, 16.244922], [18.566001, 16.739627, 14.162638], [4.020583, 14.632899, 14.162638], [4.77063, 14.276728, 16.244922], [6.779657, 15.12548, 16.244922], [8.898641, 17.724786, 14.162638], [9.538731, 15.618059, 14.162638], [10.288778, 15.261887, 16.244922], [12.297805, 16.110639, 16.244922], [13.047853, 15.754467, 14.162638], [13.687943, 13.64774, 14.162638], [14.43799, 13.291568, 16.244922], [16.447017, 14.14032, 16.244922], [17.197065, 13.784148, 14.162638], [17.837155, 11.677421, 14.162638], [3.401694, 11.321249, 16.244922], [5.410721, 12.170001, 16.244922], [7.529705, 14.769308, 14.162638], [8.169795, 12.66258, 14.162638], [8.919842, 12.306409, 16.244922], [10.928869, 13.155161, 16.244922], [11.678917, 12.798988, 14.162638], [12.319007, 10.692261, 14.162638], [13.069054, 10.336089, 16.244922], [15.078081, 11.184841, 16.244922], [15.828129, 10.828669, 14.162638], [16.468218, 8.721942, 14.162638], [2.032758, 8.36577, 16.244922], [4.041785, 9.214522, 16.244922], [6.160769, 11.813829, 14.162638], [6.800859, 9.707102, 14.162638], [7.550906, 9.35093, 16.244922], [9.559933, 10.199682, 16.244922], [10.309981, 9.84351, 14.162638], [10.95007, 7.736782, 14.162638], [11.700117, 7.380611, 16.244922], [13.709145, 8.229363, 16.244922], [14.459192, 7.873191, 14.162638], [15.099282, 5.766463, 14.162638], [15.849329, 5.410292, 16.244922], [2.672849, 6.259044, 16.244922], [4.791833, 8.85835, 14.162638], [5.431922, 6.751623, 14.162638], [6.181969, 6.395451, 16.244922], [8.190997, 7.244203, 16.244922], [8.941044, 6.888031, 14.162638], [9.581134, 4.781304, 14.162638], [10.331181, 4.425132, 16.244922], [12.340208, 5.273884, 16.244922], [13.090256, 4.917712, 14.162638], [13.730346, 2.810985, 14.162638], [14.480393, 2.454813, 16.244922], [1.303912, 3.303565, 16.244922], [3.422896, 5.902871, 14.162638], [4.062986, 3.796144, 14.162638], [4.813033, 3.439972, 16.244922], [6.82206, 4.288724, 16.244922], [7.572108, 3.932552, 14.162638], [8.212198, 1.825825, 14.162638], [8.962245, 1.469653, 16.244922], [10.971272, 2.318405, 16.244922], [11.72132, 1.962233, 14.162638], [16.425815, 19.558697, 14.162638], [17.175862, 19.202526, 16.244922], [15.120484, 0.348086, 16.244922], [2.05396, 2.947393, 14.162638], [2.69405, 0.840665, 14.162638], [3.444097, 0.484494, 16.244922], [5.453124, 1.333246, 16.244922], [6.203172, 0.977074, 14.162638], [10.907667, 18.573538, 14.162638], [11.657714, 18.217366, 16.244922], [13.666742, 19.066118, 16.244922], [4.74943, 19.695105, 14.162638], [5.389519, 17.588378, 14.162638], [6.139566, 17.232206, 16.244922], [8.148594, 18.080958, 16.244922]]}, "relaxed": {"symbols": ["I", "I", "I", "Bi", "I", "I", "Bi", "I", "I", "I", "I", "Bi", "I", "I", "Bi", "I", "I", "I", "I", "Bi", "I", "I", "Bi", "I", "I", "I", "I", "Bi", "I", "I", "Bi", "I", "I", "I", "I", "Bi", "I", "I", "Bi", "I", "I", "I", "I", "Bi", "I", "I", "Bi", "I", "P", "P", "P", "P", "P", "P", "P", "P", "P", "P", "P", "P", "P", "P", "P", "P", "P", "P", "P", "P", "P", "P", "P", "P", "P", "P", "P", "P", "P", "P", "P", "P", "P", "P", "P", "P", "P", "P", "P", "P", "P", "P", "P", "P", "P", "P", "P", "P", "P", "P", "P", "P", "P", "P", "P", "P", "P", "P", "P", "P", "P", "P", "P", "P", "P", "P", "P", "P", "P", "P", "P", "P", "P", "P", "P", "P", "P", "P", "P", "P"], "cell": [[15.185508, 0.0, 0.0], [4.064406, 19.703191, 0.0], [0.0, 0.0, 23.356272]], "positions": [[12.792876, 13.123742, 7.004416], [14.117188, 15.358481, 10.612904], [12.907043, 17.476144, 7.007346], [11.535585, 10.948794, 8.810445], [10.338079, 13.147861, 10.620092], [12.799346, 8.787518, 7.001795], [11.598873, 15.322738, 8.810116], [14.044, 10.914858, 10.627244], [8.908064, 6.557465, 7.002309], [10.227011, 8.788303, 10.610428], [9.021838, 10.908848, 7.006641], [7.649574, 4.378675, 8.810724], [6.46084, 6.577889, 10.622466], [8.912937, 2.218847, 7.0], [7.715531, 8.753865, 8.807124], [10.159838, 4.343225, 10.62131], [5.022218, -0.01011, 7.004454], [6.341502, 2.23095, 10.619931], [5.13619, 4.339607, 7.00757], [7.825142, 17.511849, 8.809524], [2.569912, 0.004139, 10.616205], [9.092969, 15.354093, 7.000015], [3.83061, 2.190226, 8.809136], [10.338845, 17.483009, 10.623081], [5.200685, 13.12556, 7.003716], [6.514474, 15.364773, 10.620223], [5.31565, 17.475946, 7.006769], [3.939316, 10.944107, 8.808907], [2.74947, 13.14583, 10.618414], [5.206111, 8.78645, 7.000413], [4.011077, 15.327456, 8.80979], [6.450775, 10.91657, 10.618665], [16.500173, 6.55652, 7.004057], [2.636966, 8.797825, 10.620305], [16.615137, 10.908333, 7.007629], [15.240006, 4.378806, 8.808237], [14.043436, 6.578491, 10.618306], [1.320773, 2.219776, 7.001331], [15.309998, 8.760566, 8.811535], [2.565642, 4.35277, 10.622768], [12.615347, -0.012547, 7.001727], [13.932996, 2.222911, 10.610942], [12.731934, 4.341842, 7.006483], [15.423383, 17.516402, 8.807586], [10.163652, 0.0167, 10.621674], [16.682795, 15.355906, 7.000659], [11.42005, 2.188054, 8.807845], [17.924992, 17.486802, 10.621539], [14.410508, 18.703202, 14.263234], [15.062945, 16.609102, 14.252388], [15.804009, 16.240855, 16.340839], [17.818086, 17.101903, 16.350711], [18.563257, 16.734111, 14.266836], [4.026468, 14.638288, 14.251151], [4.764893, 14.27065, 16.339993], [6.77934, 15.131975, 16.346848], [8.893127, 17.721278, 14.250495], [9.544176, 15.619262, 14.250687], [10.286001, 15.256802, 16.340838], [12.303232, 16.114349, 16.345087], [13.03914, 15.751609, 14.256495], [13.692684, 13.651062, 14.252957], [14.437308, 13.286306, 16.338466], [16.453131, 14.143719, 16.344569], [17.191108, 13.782537, 14.257326], [2.657902, 11.681732, 14.252845], [3.398371, 11.317003, 16.341501], [5.414902, 12.17441, 16.345617], [7.528693, 14.762184, 14.263212], [8.175293, 12.665708, 14.251], [8.919065, 12.301593, 16.340037], [10.932545, 13.160622, 16.347651], [11.676381, 12.793211, 14.263893], [12.321053, 10.695452, 14.258333], [13.066972, 10.329169, 16.342995], [15.080593, 11.189844, 16.339053], [15.826282, 10.822245, 14.253319], [16.472346, 8.723439, 14.261071], [2.0306, 8.360846, 16.346079], [4.044521, 9.219601, 16.338646], [6.154628, 11.811717, 14.257825], [6.807687, 9.709647, 14.255298], [7.543157, 9.347956, 16.344756], [9.561836, 10.204171, 16.349022], [10.30295, 9.84189, 14.263022], [10.956287, 7.741287, 14.25527], [11.696561, 7.37792, 16.343069], [13.712934, 8.232836, 16.343003], [14.454023, 7.870424, 14.256251], [15.107083, 5.76836, 14.255552], [15.844041, 5.405381, 16.344659], [2.674232, 6.263506, 16.33807], [4.787789, 8.855109, 14.250296], [5.43417, 6.75829, 14.263337], [6.180579, 6.390064, 16.347392], [8.193439, 7.252297, 16.338268], [8.936451, 6.885122, 14.250091], [9.583926, 4.788543, 14.269836], [10.326497, 4.420414, 16.353088], [12.341805, 5.28112, 16.338225], [13.087173, 4.909537, 14.249868], [13.73913, 2.813981, 14.271561], [14.476759, 2.452113, 16.356272], [1.307437, 3.309253, 16.344104], [3.417733, 5.899445, 14.251694], [4.068329, 3.799018, 14.251221], [4.809323, 3.435347, 16.340311], [6.825274, 4.292098, 16.338892], [7.567541, 3.93211, 14.249509], [8.215234, 1.831361, 14.24661], [8.959273, 1.464349, 16.336682], [10.974209, 2.324238, 16.337064], [11.718216, 1.960889, 14.247949], [16.427872, 19.563052, 14.247305], [17.17046, 19.197822, 16.337585], [15.121477, 0.354972, 16.338247], [2.046252, 2.940834, 14.256329], [2.701507, 0.847143, 14.267087], [3.441287, 0.477903, 16.351251], [5.455823, 1.339045, 16.344396], [6.196177, 0.969537, 14.257238], [10.915689, 18.578302, 14.257064], [11.656041, 18.210736, 16.344147], [13.670665, 19.070917, 16.348632], [4.747169, 19.690988, 14.249492], [5.395395, 17.591725, 14.250845], [6.138436, 17.229259, 16.340146], [8.15437, 18.084914, 16.340805]]}}, "run_times": ["r²SCAN+rVV10 relaxation of a free sheet in VASP, on 5×5 k-points (8 atoms): 1,596 s on 16 vCPUs (Intel Xeon).", "r²SCAN and HSE06 bands of a free sheet in VASP, on 6×6 k-points (8 atoms): 216 s on 60 vCPUs (AMD EPYC).", "r²SCAN bands of a free sheet with spin–orbit coupling in VASP, on 6×6 k-points (8 atoms): 369 s on 60 vCPUs (Intel Xeon).", "r²SCAN+rVV10 relaxation of a free sheet in VASP, on 10×7 k-points (4 atoms): 327 s on 16 vCPUs (Intel Xeon).", "r²SCAN and HSE06 bands of a free sheet in VASP, on 14×10 k-points (4 atoms): 232 s on 16 vCPUs (AMD EPYC).", "r²SCAN bands of a free sheet with spin–orbit coupling in VASP, on 42×30 k-points (4 atoms): 852 s on 16 vCPUs (AMD EPYC).", "r²SCAN+rVV10 search for the stack's spacing in VASP, on 2×1 k-points (128 atoms): 3,723 s on 60 vCPUs (AMD EPYC).", "r²SCAN+rVV10 relaxation of the stack in VASP, on 2×1 k-points (128 atoms): 3,074 s on 60 vCPUs (AMD EPYC).", "r²SCAN+rVV10 energy and dipole of the stack in VASP, on 2×1 k-points (128 atoms): 1,242 s on 60 vCPUs (AMD EPYC).", "r²SCAN+rVV10 energy and dipole of the stack's lower sheet in VASP, on 2×1 k-points (48 atoms): 1,439 s on 60 vCPUs (AMD EPYC).", "r²SCAN+rVV10 energy and dipole of the stack's upper sheet in VASP, on 2×1 k-points (80 atoms): 679 s on 60 vCPUs (AMD EPYC)."]}